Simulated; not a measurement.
{"formula": "Ba2Cd2Sb3", "space_group": "C2/m", "property": "surface energy and band edges", "of": {"face": "(1 1 1)", "termination": "Ba, with Cd at 0.41 Å beneath it as cut"}, "method": {"name": "r²SCAN+rVV10 on a slab, with HSE06 for the band edges that are marked so", "program": "dft", "known_error": "In our tests on ten faces, ionisation energies were on average 0.4 eV off in HSE06 and 0.8 in r²SCAN, and up to 1.1 and 1.7 too low (MgO), and seven faces' affinities 0.3 and 0.4 eV off on average, and up to 0.9 and 1.2; the surface energy is untested."}, "notes": ["The slab is bare and stoichiometric. A learned potential (PET-OMat) chose its cut and starting positions, from which r²SCAN+rVV10 relaxed it, with its middle held. A reconstruction may have been missed.", "The values leave out spin–orbit coupling."], "caution": "The crystal's structure or ground state is in some doubt; see the notes after the results.", "values": {"surface_energy_J_per_m2": 0.55, "ionisation_energy_eV": 3.05, "electron_affinity_eV": 2.81, "ionisation_energy_hse06_eV": 3.13, "electron_affinity_hse06_eV": 2.61, "gap_at_face_eV": 0.24, "tensile_surface_stress_averaged_over_directions_N_per_m": 0.0, "outer_atoms_move_out_from_slab_middle_A": {"Ba": -0.34}}, "structure": {"cell": {"a": 18.131, "b": 4.846, "c": 13.45, "beta": 126.84}, "sites": [["Ba", "4i", 0.1018, 0, 0.4439], ["Ba", "4i", 0.2359, 0, 0.8372], ["Cd", "4i", 0.0908, 0, 0.1529], ["Cd", "4i", 0.4581, 0, 0.1897], ["Sb", "4i", 0.1126, 0, 0.9572], ["Sb", "4i", 0.3454, 0, 0.6971], ["Sb", "4i", 0.4193, 0, 0.375]], "relaxed_in": "r²SCAN+rVV10", "starting_structure": "a measured one from the Crystallography Open Database", "slab": {"atoms": 70, "thickness_A": 19.8, "surface_cell": {"a": 9.38, "b": 13.03, "gamma": 102.6}}}, "ground_state": {"method": "r²SCAN+rVV10", "program": "dft", "energy_above_hull_meV_per_atom": 0, "magnetic_order": "none"}, "notes_on_the_results": {"notes": ["The cut breaks 8.4 Ba–Sb (3.46 to 3.74 Å) and 3.4 Cd–Sb (2.89 to 2.91 Å) bonds per nm², besides 6.7 Ba–Cd (3.70 to 3.98 Å) contacts, for the two new faces together.", "The remaining notes are on the crystal's structure and ground state.", "In r²SCAN+rVV10, a gap as narrow as this crystal's is often half the real one, or less."]}, "run_times": {"this_property": ["The learned potential PET-OMat, first guess at the structure, which DFT may not use (14 atoms): 9 s on 4 vCPUs (AMD EPYC).", "The learned potential PET-OMat, screening and relaxations of candidate slabs, 3 runs (at most 128 atoms): from 42 s (1 face) to 12 min (17 faces) on 16 vCPUs (AMD EPYC), summing to 14 min.", "r²SCAN+rVV10 relaxation in a fixed cell, 7 runs (cell with vacuum): from 22 s (14 atoms, 15 k-points, 5 steps) to 5.0 min (112 atoms, 4 k-points, 6 steps) on 16 vCPUs, summing to 12 min.", "r²SCAN+rVV10 single point, 15 runs: from 11 s (14 atoms, 72 k-points) to 3.0 min (28 atoms, 72 k-points, cell with vacuum) on 16 vCPUs, summing to 15 min.", "r²SCAN+rVV10 single point with band energies, 2 runs (bands at 14 k-points, cell with vacuum): 5.2 min (70 atoms, 9 k-points) and 6.7 min (112 atoms, 6 k-points) on 16 vCPUs.", "r²SCAN+rVV10 single point with band energies, 2 runs (14 atoms, bands at 1 k-point): 25 s (36 k-points) and 30 s (48 k-points) on 4 vCPUs (Intel Xeon).", "HSE06 single point with band energies (14 atoms, 36 k-points, bands at 4 k-points): 77 s on 32 vCPUs (Intel Xeon).", "HSE06 single point with band energies, 2 runs (14 atoms, 36 k-points): 51 s (bands at 10 k-points) and 59 s (bands at 11 k-points) on 32 vCPUs (AMD EPYC).", "HSE06 single point, 3 runs (cell with vacuum): from 51 s (14 atoms, 15 k-points) to 10 min (70 atoms, 4 k-points) on 16 vCPUs (Intel Xeon), summing to 14 min.", "Together these used 20 vCPU-hours.", "These runs were for 4 cuts of its faces together."]}}